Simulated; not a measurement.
{"formula": "Sr2Ru2Ga2C", "space_group": "C2/m", "property": "electric field gradients and quadrupole couplings", "method": {"name": "r²SCAN", "program": "dft", "known_error": "In our tests on 74 crystals, 83 quadrupole couplings of various elements lay typically 10% from the measured ones, and within 25% four times in five, though small ones can be far off."}, "notes": ["The gradients are for atoms at rest. Vzz is the tensor's principal value of largest size. A coupling is the size of eQVzz/h, for the isotope's tabulated quadrupole moment Q (Stone, IAEA, INDC(NDS)-0833, 2021)."], "caution": "Some of these results are doubtful; see the notes after them.", "values": {"sites": {"Sr": {"Vzz_1e21_V_per_m2": -1.7, "asymmetry": 0.36, "isotope": "87Sr", "quadrupole_coupling_size_MHz": 12.5, "highest_NQR_line_MHz": 2.06}, "Ru": {"Vzz_1e21_V_per_m2": 5.58, "asymmetry": 0.29, "isotope": "101Ru", "quadrupole_coupling_size_MHz": 62.1, "highest_NQR_line_MHz": 18.3}, "Ga": {"Vzz_1e21_V_per_m2": 7.73, "asymmetry": 0.8, "Vzz_axis": "at 63° to its shortest bond (to Ru)", "isotope": "69Ga", "quadrupole_coupling_size_MHz": 32.0, "highest_NQR_line_MHz": 17.6}, "C": {"Vzz_1e21_V_per_m2": -3.3, "asymmetry": 0.22}}}, "structure": {"cell": {"a": 11.515, "b": 4.34, "c": 7.595, "beta": 130.02}, "sites": [["Sr", "4i", 0.4384, 0, 0.6968], ["Ru", "4i", 0.1901, 0, 0.0838], ["Ga", "4i", 0.1806, 0, 0.7453], ["C", "2a", 0, 0, 0]], "relaxed_in": "r²SCAN", "starting_structure": "a calculated one from the Alexandria database"}, "ground_state": {"method": "r²SCAN", "program": "dft", "energy_above_hull_meV_per_atom": 0, "magnetic_order": "none"}, "notes_on_the_results": {"notes": ["By Löwdin's projections, Ga's p orbital along the axis of Vzz holds 0.69 electrons, and the two across it 0.79 each on average. These counts move charge from anions to cations, so they compare only between sites with like neighbours, and to about 0.03 electron. In our tests an imbalance of under 0.2 electron followed the gradient poorly.", "At Sr, Ru and C, a coarser mesh of k-points may change the gradient by up to a quarter, or by 0.04 × 10²¹ V/m² where it is small."]}, "run_times": {"this_property": ["r²SCAN single point with electric field gradients, 2 runs (7 atoms): 17 s (1,350 k-points) and 31 s (2,688 k-points) on 16 vCPUs (AMD EPYC).", "r²SCAN single point (7 atoms, 672 k-points): 11 s on 16 vCPUs (AMD EPYC).", "Together these used 16 vCPU-minutes."]}}